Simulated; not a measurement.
{"step": "CH2CC* + O* → CHCC* + OH*", "face": "Ru(10-11)", "about": "Part of a network of reactions for the thermal atomic layer deposition of Ru on itself. The slab was cut from the crystal at rev-vdW-DF2's lattice (a = 2.711, c = 4.276 Å), and is 6.5 Å thick, with its lowest 50% of atoms held. In rev-vdW-DF2 its surface energy is 10% above that of the lowest face that was tried, (0001). In rev-vdW-DF2's tests of this slab with Cl, CO and an adatom, a finer k-mesh than the energies' moved an energy of adsorption by up to 0.02 eV (1.0%), a wider cell (where the site was the same) by 0.008 eV (0.4%), and more held layers by 0.09 eV (4.8%), where the percentages are of those energies' mean size.", "method": "Plane-wave PAW DFT in our DFT code. rev-vdW-DF2 made the structures and vibrations, from starts that learned potentials proposed, and r²SCAN+rVV10, optB88-vdW and RPBE are single points on those structures. optB88-vdW is close kin to rev-vdW-DF2, so their agreement shows little, and RPBE has no dispersion, so it binds large fragments too weakly. A star marks what is adsorbed. Each fragment is alone in its cell on a clean face, where a film that grows is crowded and rough. Energies are electronic, with no zero-point energy unless they say so. The slab is Ru56, with its lowest 28 atoms held, in a cell of 0.93 nm² by 22.5 Å, with a dipole correction. Its k-mesh is 2×2 shifted for structures and 3×3 for energies, which are extrapolated from a Gaussian smearing of 0.2 eV. Each energy had a search for lower electronic states. rev-vdW-DF2's also tested for a magnet, and the other methods have spin only where it found one. Wavenumbers are with the slab held still, so by the reduced mass the stretch of a bond to one of its atoms is too low, by up to about half where that atom is much the lighter. Reactants and products are each at their lowest found, and apart, from runs that aren't among those timed here. Atoms count as bonded within 1.22 times the sum of their covalent radii plus 0.1 Å, and hollows of different stacking aren't told apart.", "search": "The learned potential PET-MAD began 18 scans and 40 guesses with the bonds half made, and refined the lowest, which it also tried at 24 other places. Another learned potential climbed from 32 copies of the lowest tops. DFT tried 2 of the lowest paths, and a lower one may exist. Moves between sites and conformers are taken to be faster than the step. One calculator jumped between all these structures, which is the likely cause of any warning on its trajectory's energy.", "known_errors": ["Against 15 barriers of small molecules on Ru, Rh, Ir and NiAl, derived from measurements (three are those of functionals that match molecular beams, one of them RPBE), the mean absolute error was 0.41 eV (46% of the mean size) in rev-vdW-DF2, 0.50 (55%) in r²SCAN+rVV10, 0.35 (39%) in optB88-vdW and 0.16 (18%) in RPBE. On average rev-vdW-DF2 put the 7 from the gas 0.56 eV (77%) too low, the 5 splittings on the surface 0.29 eV (31%) too low and the 3 recombinations 0.28 eV (22%) too high. In rev-vdW-DF2, 29 differences between them of over 0.2 eV (0.87 on average) were 58% off, and 86% had the right sign. So rev-vdW-DF2 missed our pass mark (0.2 eV and 25%, with differences under 50% off and 85% right in sign). RPBE met it. Trends between faces are barely tested. No measured case had a halogen, a precursor or a large ligand, or was on Mo or a silicide.", "A random 162 steps were searched again on PET-MAD alone, about three times as hard and from another seed. In rev-vdW-DF2 its top was over 0.1 eV lower (about 14% of a typical barrier) in 24, and that much higher in 11. Only 10 of the lower ones were converged saddles that lead to the products, and those were at most 0.5 eV lower.", "As a test of the program alone, VASP made r²SCAN+rVV10 single points on the same structures for 1099 steps of smaller fragments without spin. Its barriers differed from our DFT code's by a mean 0.004 eV (0.6% of their mean size), and by at most 0.03."], "outcome": "The top is a saddle that was converged on DFT's forces, with a negative curvature along its mode. DFT relaxations from its two sides gave the structures before and after it. Those could stop at 0.05 eV/Å, so either may be a shelf and no true minimum.", "top_above_the_reactants_eV": {"rev-vdW-DF2": 1.7, "r²SCAN+rVV10": 1.75, "optB88-vdW": 1.78, "RPBE": 1.81, "range": "0.11 eV, 6% of their mean size (0.08 eV without RPBE)"}, "reaction_energy_eV": {"rev-vdW-DF2": 0.36, "r²SCAN+rVV10": 0.3, "optB88-vdW": 0.43, "RPBE": 0.5, "range": "0.20 eV, 50% of their mean size (0.13 eV without RPBE)", "signs": "agree"}, "rates": {"about": "By transition-state theory, at kT/h over the highest in free energy of the top and the two sides, with no tunnelling, diffusion or count of equivalent paths. Where two fragments meet, a constant is per site, and is to be multiplied by both coverages. The adsorbate's atoms vibrate harmonically on a rigid slab, with imaginary modes and those under 50 cm⁻¹ raised to that, which understates the entropy of what is loosely bound.", "°C": [200, 300, 400], "forward": {"rev-vdW-DF2_zero_point_change_to_the_top_eV": -0.18, "rev-vdW-DF2_prefactor_over_the_top_at_300_°C_per_s": "1.2e+13", "log10_rate_constant_per_s": {"rev-vdW-DF2": [-3.2, -0.3, 1.8], "r²SCAN+rVV10": [-3.7, -0.7, 1.4], "optB88-vdW": [-4.0, -1.0, 1.2], "RPBE": [-4.3, -1.2, 1.0], "range": [1.1, 0.9, 0.8], "range_without_RPBE": [0.8, 0.7, 0.6]}}, "backward": {"rev-vdW-DF2_zero_point_change_to_the_top_eV": -0.12, "rev-vdW-DF2_prefactor_over_the_top_at_300_°C_per_s": "5.5e+12", "log10_rate_constant_per_s": {"rev-vdW-DF2": [-0.3, 2.0, 3.6], "r²SCAN+rVV10": [-1.4, 1.1, 2.8], "optB88-vdW": [-0.4, 1.9, 3.5], "RPBE": [0.0, 2.3, 3.8], "range": [1.4, 1.2, 1.0], "range_without_RPBE": [1.1, 0.9, 0.8]}}}, "in_rev-vdW-DF2": {"apart": {"CH2CC*": "C to 4 Ru; C to 2 Ru; C to 1 Ru", "O*": "O to 3 Ru", "CHCC*": "C to 4 Ru; C to 2 Ru (×2)", "OH*": "O to 3 Ru"}, "along_the_path": {"before": {"eV_against_the_top_on_the_structures_mesh": -1.19, "parting_C3–H4_Å": 1.11, "forming_H4–O6_Å": 2.94, "bonded": "C to 4 Ru; C to 2 Ru; C to 1 Ru; O to 4 Ru"}, "top": {"eV_against_the_top_on_the_structures_mesh": 0.0, "parting_C3–H4_Å": 1.41, "forming_H4–O6_Å": 1.28, "bonded": "C to 4 Ru; C to 2 Ru (×2); O to 2 Ru"}, "after": {"eV_against_the_top_on_the_structures_mesh": -1.05, "parting_C3–H4_Å": 2.62, "forming_H4–O6_Å": 0.98, "bonded": "C to 4 Ru; C to 2 Ru (×2); O to 2 Ru"}}, "at_the_top": {"bonds_to_the_slab_Å": {"C1–Ru(s)": [2.02, 2.07, 2.33, 2.38], "C2–Ru(s)": [2.08, 2.21], "C3–Ru(s)": [2.19, 2.41], "O6–Ru(s)": [1.96, 2.11]}, "own_bonds_Å": {"C1–C2": 1.37, "C2–C3": 1.4, "C3–H5": 1.1}, "bader_charge_e": -1.48, "bader_charges_e": {"C1": -0.42, "C2": -0.32, "C3": -0.31, "H4": 0.39, "H5": 0.08, "O6": -0.9}, "work_function_eV": {"clean": 5.2, "with_it": 5.05}, "d_band_centre_of_the_bonded_atoms_when_clean_eV": -1.38, "largest_move_of_a_slab_atom_Å": 0.15, "wavenumbers_cm-1": "1602i 148 224 245 334 341 368 431 470 494 544 713 952 1017 1104 1336 1491 3024", "structure_Å": "C1 0.00 0.00 0.95; C2 1.30 -0.10 1.39; C3 2.49 0.50 1.80; H4 3.40 -0.57 1.95; H5 2.56 1.25 2.60; O6 4.23 -1.41 1.46; Ru(s) 1.53 1.42 -0.20; Ru(s) 1.47 -1.29 -0.30; Ru(s) -1.17 1.46 0.06; Ru(s) -1.21 -1.34 0.04; Ru(s) 3.80 0.13 0.09; Ru(s) 3.69 -2.71 0.10"}}, "run_times": ["a search for a fragment's poses with the learned potential PET-MAD (61 atoms): 368 s on 16 vCPUs (Intel Xeon).", "a search for a step's saddles with the learned potential PET-MAD (62 atoms): 1,403 s on 16 vCPUs (Intel Xeon).", "rev-vdW-DF2 search for a saddle and its ends in our DFT code, with the learned potential PET-MAD choosing the steps (62 atoms): 819 s on 16 vCPUs (Intel Xeon).", "rev-vdW-DF2 relaxation of a slab in our DFT code (56 atoms): 27 s on 16 vCPUs (AMD EPYC).", "rev-vdW-DF2 single point on a slab in our DFT code, with a search for lower electronic states, 3 runs (56 to 62 atoms): 19 to 279 s each on 16 vCPUs (AMD EPYC, Intel Xeon).", "r²SCAN+rVV10 single point on a slab in our DFT code, with a search for lower electronic states, 2 runs (56 to 62 atoms): 134 to 195 s each on 16 vCPUs (AMD EPYC, Intel Xeon).", "optB88-vdW single point on a slab in our DFT code, with a search for lower electronic states, 2 runs (56 to 62 atoms): 45 to 70 s each on 16 vCPUs (AMD EPYC, Intel Xeon).", "RPBE single point on a slab in our DFT code, with a search for lower electronic states, 2 runs (56 to 62 atoms): 31 to 65 s each on 16 vCPUs (AMD EPYC, Intel Xeon).", "searches for saddles and their ends with a learned potential, and not DFT (62 atoms): 12 s on one shared H100.", "rev-vdW-DF2 force constants of an adsorbate by finite differences in our DFT code (62 atoms): 520 s on 16 vCPUs (Intel Xeon)."]}